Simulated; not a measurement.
{"formula": "SrLaAuS3", "space_group": "P2_1/m", "property": "Mössbauer parameters", "of": {"nucleus": "197Au"}, "method": {"name": "r²SCAN+rVV10", "program": "dft", "known_error": "Those of linear gold(I) were 11 to 38% too small, and those of square-planar gold(III) up to 1.9 mm/s off, most of all where the measured one is near zero."}, "notes": ["Spin–orbit coupling is left out, which can move the gradients at and beside Au. In our tests it moved some heavy elements' by next to nothing, and Bi's in Bi₂Se₃ by over half."], "caution": "The crystal's structure or ground state is in some doubt; see the notes after the results.", "structure": {"cell": {"a": 7.694, "b": 4.092, "c": 9.774, "beta": 103.49}, "sites": [["Sr", "2e", 0.278, 0.25, 0.3054], ["La", "2e", 0.7134, 0.25, 0.1519], ["Au", "2e", 0.1191, 0.25, 0.5868], ["S", "2e", 0.0182, 0.25, 0.814], ["S", "2e", 0.5584, 0.25, 0.8557], ["S", "2e", 0.702, 0.25, 0.4529]], "relaxed_in": "r²SCAN+rVV10", "starting_structure": "a calculated one from the Open Quantum Materials Database"}, "values": {"sites": {"Au": {"isomer_shift_mm_per_s": null, "quadrupole_splitting_mm_per_s": 2.97, "Vzz_1e21_V_per_m2": 27.9, "asymmetry": 0.17, "Vzz_axis": "at 74° to its shortest bond (to S)"}}}, "ground_state": {"method": "r²SCAN+rVV10", "program": "dft", "energy_above_hull_meV_per_atom": 120, "magnetic_order": "none"}, "notes_on_the_results": {"notes": ["The parameters are for atoms at rest. Velocities are for the γ ray of 77.3 keV. The splitting has the sign of eQVzz, for the ground level's tabulated quadrupole moment Q of +547 mb (Stone, IAEA, INDC(NDS)-0833, 2021).", "At Au the isomer shift comes out as −1.16 mm/s.", "By Löwdin's projections in the DFT code, Au's d orbitals hold 9.71 electrons, and dxy + dx²−y² − (dxz + dyz)/2 − dz² is −0.02, with z along the axis of Vzz. These counts move charge from anions to cations, so they compare only between sites with like neighbours, and to about 0.03 electron. A positive imbalance makes Vzz more positive, but uneven p orbitals, which aren't counted, often outweigh it.", "The isomer shift is against a source in Pt, from the density at the nucleus by a straight line that is fitted to the measured shifts of 12 sites. It misses those by nearly a fifth of their range, so the shift isn't given as a value.", "The remaining notes are on the crystal's structure and ground state.", "The crystal's relaxation moved far from the starting structure.", "At its size, the gap in r²SCAN+rVV10 is typically 20 to 40% too narrow, by our tests, and can be under half the real one."]}, "run_times": {"this_property": ["r²SCAN+rVV10 single point with electric field gradients (12 atoms, 120 k-points): 22 s on 4 vCPUs (Intel Xeon).", "r²SCAN+rVV10 single point (12 atoms, 120 k-points): 8 s on 16 vCPUs (AMD EPYC).", "Together these used 3.6 vCPU-minutes."]}}